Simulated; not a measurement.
{"subject": "Diffusion of one Mg adatom on TiN(111), with a full layer of NH in the places of the next N", "series": ["Adatoms on TiN(111), with a full layer of NH in the places of the next N, in which the adatom changes"], "substrate": "The cell has Ti₄₈H₁₂N₄₈O₁₂ and one adatom, in 10.35 × 10.35 Å at 120°, and is 25.9 Å high. The slab was cut from the bulk crystal, with 7 atomic layers, of which 4 are Ti. The lowest 3 are held at the bulk's places. A held layer of O covers its back. Its lattice constants are r²SCAN+rVV10's. The full, ordered layer is an idealised ending. The clean slab was relaxed in each semilocal method, also from one random shake, which found nothing lower by over 0.02 eV.", "method": {"r²SCAN+rVV10": "Plane-wave PAW in the DFT code, with a cutoff of 570 eV (the middle of a smooth one), 3 × 3 k-points centred on Γ, Gaussian smearing of 0.15 eV extrapolated to zero, and a dipole correction. Spin is collinear, with a free moment. Each site and saddle is converged to 0.03 eV/Å on DFT's own forces, and each saddle's DFT curvature along its path is negative or nearly zero, unless a doubt says otherwise. Forces had an SCF tolerance of 1e-6 eV an atom, which is looser than the default. Each energy had the default, and the program's search for lower electronic states.", "rev-vdW-DF2": "Converged in the same way in the same cell, with a cutoff of 510 eV. Its points began at r²SCAN+rVV10's, and it had no search of its own for other sites or paths.", "RPBE": "Converged in the same way in the same cell, with a cutoff of 510 eV. Its points began at r²SCAN+rVV10's, and it had no search of its own for other sites or paths.", "search": "The learned potential PET-MAD-S v1.6.0, corrected to this case's 24 r²SCAN+rVV10 points, proposed the structures. From 6 unlike places it found 4 sites and traced 2 paths between sites. Exchange with the surface's atoms isn't covered. Every energy here is DFT's, but which sites a saddle joins, and the stability of each point in other directions, rest on that corrected potential. Two uncorrected potentials also relaxed starts on and between the surface's caps. DFT tried 2 proposals of theirs, which gave no site under the lowest until then.", "left_out": "The energies have no zero-point or thermal part, and no spin–orbit coupling. The cell is neutral, and the surface has no defects but those named."}, "known_errors": ["Against 87 measured barriers on flat faces, mostly of metals, r²SCAN+rVV10's median error is 26% (0.08 eV), more often too high than too low, which misses our mark of 20%. Between cases that share an adatom or a substrate and differ by over 0.1 eV, it has the right order in 169 of 186 pairs, with a mean error of 47% of the mean difference. The measurements have errors too, and those of different laboratories sometimes differ severalfold. Only 9 of them aren't on metals (Ge(001), Si(001), TiO2(110), graphene), and there the median error is 31% (0.09 eV), or 26% in PBEsol.", "Against 26 measured adsorption energies of metal atoms, nearly all on metals, r²SCAN+rVV10's median error is 26% (0.53 eV; always guessing the measured median gives 15%), and it binds too strongly in 21. That misses our mark of 10%.", "A harder search from other starts, begun on another potential, was made for 19 random cases of this sort (4 slower ones, on the less symmetric faces above all, had not ended, and may do worse). It changed 1 of 18 barriers by over 0.03 eV (+0.12 eV), and 3 more had a value in only one of the searches. Rearranged structures are only met by chance, and it met one over 0.1 eV below the usual search's lowest in 4 of those cases. In one its lowest site was 0.1 eV (3%) lower.", "Thicker or wider slabs of this sort weren't tried with an adatom."], "meanings": "An adsorption energy is from the clean slab and the free atom, and is negative where the atom binds. A barrier for hopping is the highest saddle on the lowest route that was found from the adatom's lowest site to a copy of it, less that site's energy. A structure counts as rearranged, and not as a site, if an atom of the slab has left its place, or if the adatom lies over 2 Å below where it would touch the slab from above (by covalent radii). Hydrogen isn't counted in that height, and at a site the hydrogens may have turned, and one may have left its atom, by up to 4.2 Å.", "doubts": ["Some of these results are doubtful; see the notes after them."], "energies_eV": {"barrier for hopping, in the easiest direction": {"r²SCAN+rVV10": 0.605, "rev-vdW-DF2": 0.589, "RPBE": 0.54}, "adsorption energy at the search's lowest site, which is only metastable": {"r²SCAN+rVV10": -1.668, "rev-vdW-DF2": -1.365, "RPBE": -0.88}, "adsorption energy in a structure with a surface bond to H opened": {"r²SCAN+rVV10": -2.191, "rev-vdW-DF2": -1.787, "RPBE": -1.459}}, "agreement_between_methods": ["The barrier for hopping spans 0.065 eV among these 3 methods, or 11% of their mean size.", "The adsorption energy spans 0.788 eV among these 3 methods, or 60% of their mean size.", "The adsorption energy in a structure with a surface bond to H opened spans 0.732 eV among these 3 methods, or 40% of their mean size.", "They agree on the sign of each energy that more than one of them gives."], "rates_per_second": {"about": "At 25, 100, 250 and 400 °C, for crossing one copy of that saddle from the site that its barrier counts from, by transition-state theory with no tunnelling or recrossing. Every method takes r²SCAN+rVV10's prefactors, which treat the adatom alone, on a held slab, as a quantum harmonic oscillator. The prefactors haven't been checked against measurements, and an error of 0.1 eV in a barrier changes a rate 49-fold at 25 °C and 5.6-fold at 400 °C.", "hopping, in the easiest direction": {"prefactor": "8.1e12, 7.9e12, 7.8e12, 7.7e12 (from vibrations of 8.5, 8.5 and 8.9 THz at the site, and 8.5 and 9.8 THz across the saddle)", "r²SCAN+rVV10": "4.8e2, 5.3e4, 1.2e7, 2.3e8", "rev-vdW-DF2": "8.9e2, 8.8e4, 1.6e7, 3.0e8", "RPBE": "6.0e3, 4.0e5, 4.9e7, 7.0e8", "fastest_over_slowest": "13, 7.5, 4.2, 3.1"}}, "routes_in_r²SCAN+rVV10": {"barrier for hopping, in the easiest direction": "Routes of this height span the whole plane. On the corrected potential one of them has 2 moves, of 1.7 and 1.7 Å, and advances by (0.0, -3.0) Å."}, "sites_and_saddles_in_r²SCAN+rVV10": {"lowest site": {"nearest_neighbours_A": "3 N at 2.08, 3 H at 2.36, 3 Ti at 2.95", "height_over_the_clean_slab's_outermost_atom_A": 0.27, "most_displaced_atom_of_the_slab": "H, by 0.61 Å", "adatom's_Bader_charge_e": 1.12, "adatom's_Hirshfeld_moment_muB": 0.57, "cell's_moment_muB": 0.74, "change_in_the_work_function_eV": 0.51, "atoms_around_the_adatom_A": "Mg 0.00 0.00 0.00; N 0.85 1.48 -1.20; N -1.70 0.00 -1.20; N 0.85 -1.48 -1.20; H -2.32 0.00 -0.39; H 1.16 -2.01 -0.39; H 1.16 2.01 -0.39; Ti -0.88 1.52 -2.37; Ti 1.76 0.00 -2.37; Ti -0.88 -1.52 -2.37; H -1.73 3.00 -0.26; H -1.73 -3.00 -0.26; H 3.46 0.00 -0.26; N 0.00 0.00 -3.56; N 3.46 0.00 -1.28; N -1.73 3.00 -1.28; N -1.73 -3.00 -1.28"}, "saddle of the hop": {"energy_over_the_lowest_site_eV": 0.605, "nearest_neighbours_A": "2 N at 2.08, 2 H at 2.31, 1 H at 2.57, 1 N at 2.67, 1 Ti at 2.69", "height_over_the_clean_slab's_outermost_atom_A": 0.49, "most_displaced_atom_of_the_slab": "H, by 0.71 Å", "adatom's_Bader_charge_e": 0.98, "adatom's_Hirshfeld_moment_muB": 0.69, "cell's_moment_muB": 0.86, "change_in_the_work_function_eV": 0.52, "adatom's_rough_share_of_the_motion_along_the_path": 0.87, "atoms_around_the_adatom_A": "Mg 0.00 0.00 0.00; N -0.34 1.49 -1.41; N -0.34 -1.49 -1.41; H -0.33 2.19 -0.66; H -0.33 -2.19 -0.66; H 2.53 0.00 -0.47; N 2.24 0.00 -1.45; Ti 0.57 0.00 -2.62; H -3.00 0.00 -0.48; N -2.93 0.00 -1.49; Ti -2.06 -1.49 -2.56; Ti -2.06 1.49 -2.56; H 2.26 -2.99 -0.49; H 2.26 2.99 -0.49; N -1.18 0.00 -3.78; Ti 0.55 3.01 -2.61; Ti 0.55 -3.01 -2.61; N 2.26 -2.99 -1.50; N 2.26 2.99 -1.50"}, "other site 1": {"energy_over_the_lowest_site_eV": 0.541, "nearest_neighbours_A": "3 N at 2.18, 3 H at 2.34, 1 Ti at 2.57", "height_over_the_clean_slab's_outermost_atom_A": 0.42, "most_displaced_atom_of_the_slab": "H, by 0.57 Å", "adatom's_Bader_charge_e": 1.02, "adatom's_Hirshfeld_moment_muB": 0.66, "cell's_moment_muB": 0.84, "change_in_the_work_function_eV": 0.54, "atoms_around_the_adatom_A": "Mg 0.00 0.00 0.00; N -0.86 1.48 -1.35; N 1.71 0.00 -1.35; N -0.86 -1.48 -1.35; H 2.28 0.00 -0.50; H -1.15 1.97 -0.50; H -1.14 -1.98 -0.50; Ti 0.00 0.00 -2.57; H 1.72 2.99 -0.41; H 1.72 -2.99 -0.41; H -3.45 0.00 -0.41; N 1.73 2.99 -1.43; N 1.73 -3.00 -1.43; N -3.46 0.00 -1.43; Ti 0.01 2.99 -2.51; Ti 2.59 1.51 -2.51; Ti 2.59 -1.51 -2.51; Ti -2.60 1.49 -2.51; Ti 0.01 -3.00 -2.51; Ti -2.60 -1.49 -2.51; N 0.86 1.49 -3.73; N 0.86 -1.49 -3.73; N -1.72 0.00 -3.73"}, "structure with a surface bond to H opened": {"found": "Apart from the search, by a relaxation that began with the atom inside such a bond. Here one N–H bond has gone from 1.01 to 3.55 Å, with that H 1.73 Å from the adatom. Any other method relaxed this structure.", "nearest_neighbours_A": "1 H at 1.73, 1 N at 2.06, 2 N at 2.17, 2 H at 2.35, 2 Ti at 2.91, 1 Ti at 3.06", "height_over_the_clean_slab's_outermost_atom_A": 0.3, "most_displaced_atom_of_the_slab": "H, by 2.70 Å, with its neighbours 1 Mg at 1.73 Å", "adatom's_Hirshfeld_moment_muB": 0.0, "atoms_around_the_adatom_A": "Mg 0.00 0.00 0.00; H 0.23 0.00 1.72; N -1.55 0.00 -1.35; N 0.99 1.47 -1.24; N 0.99 -1.47 -1.24; H 1.32 1.90 -0.38; H 1.32 -1.91 -0.38; Ti -0.74 1.49 -2.38; Ti -0.74 -1.49 -2.38; Ti 1.90 0.00 -2.40; H -1.57 3.01 -0.31; H -1.57 -3.01 -0.31; H 3.60 0.00 -0.29; N 0.17 0.00 -3.62; N -1.57 3.00 -1.32; N -1.57 -3.00 -1.32; N 3.61 0.00 -1.31; Ti -3.23 0.00 -2.29"}}, "clean_surface": {"work_function_eV": {"r²SCAN+rVV10": 2.51, "rev-vdW-DF2": 2.86, "RPBE": 2.53}, "top_layer's_d_band_centre_from_the_Fermi_level_eV": {"r²SCAN+rVV10": {"Ti": 1.07}}}, "free_atom": {"moment_muB": {"r²SCAN+rVV10": 0.0, "rev-vdW-DF2": 0.0, "RPBE": 0.0}}, "notes_on_the_results": {"doubts": ["The search's lowest site opens no bond of the surface's caps. A separate start, with the atom inside one of the surface's bonds to H, ended with one N–H bond open, 0.52 eV lower in r²SCAN+rVV10. So any barriers are those of a metastable adatom, and the barrier to that reaction wasn't calculated."]}, "run_times": ["r²SCAN+rVV10 relaxation of a clean slab (120 atoms): 717 s on 16 vCPUs (AMD EPYC).", "search for sites and paths on the learned potential PET-MAD-S v1.6.0 (121 atoms): 194 s on 8 vCPUs (AMD EPYC).", "r²SCAN+rVV10 single points that steer the search in the DFT code, 6 runs (121 atoms): 146 to 1,015 s each on 16 vCPUs (AMD EPYC 9755, Intel Xeon).", "search for sites and paths on the learned potential PET-MAD-S v1.6.0, corrected to the DFT points so far, 5 runs (121 atoms): 170 to 362 s each on 8 vCPUs (AMD EPYC, Intel Xeon).", "r²SCAN+rVV10 points that settle a minimum, and its search for lower states, in the DFT code, 2 runs (121 atoms): 518 to 3,096 s each on 16 vCPUs (AMD EPYC, Intel Xeon).", "r²SCAN+rVV10 points that settle a saddle, and its search for lower states, in the DFT code, 2 runs (121 atoms): 1,136 to 5,524 s each on 16 vCPUs (AMD EPYC, Intel Xeon).", "search for sites between the caps, on the learned potential PET-MAD-S v1.6.0 (121 atoms): 69 s on 16 vCPUs (Intel Xeon).", "search for sites between the caps, on the learned potential PET-OMAD-S v1.0.0 (121 atoms): 78 s on 16 vCPUs (Intel Xeon).", "r²SCAN+rVV10 single point of a clean slab, with the search for lower states, in the DFT code (120 atoms): 526 s on 16 vCPUs (AMD EPYC).", "r²SCAN+rVV10 states of a free atom in the DFT code (1 atoms): 65 s on 8 vCPUs (AMD EPYC).", "r²SCAN+rVV10 points that settle a minimum, and its search for lower states, in the DFT code (121 atoms): 130 s on one H100.", "rev-vdW-DF2 relaxation of a clean slab, 2 runs (120 atoms): 29 to 290 s each on 16 vCPUs (AMD EPYC).", "rev-vdW-DF2 points that settle a minimum, and its search for lower states, in the DFT code (121 atoms): 37 s on one H100.", "RPBE relaxation of a clean slab, 2 runs (120 atoms): 26 to 281 s each on 16 vCPUs (AMD EPYC).", "RPBE points that settle a minimum, and its search for lower states, in the DFT code (121 atoms): 45 s on one H100.", "r²SCAN+rVV10 single points for the adatom's vibrations in the DFT code, 2 runs (121 atoms): 965 to 1,166 s each on 16 vCPUs (AMD EPYC, Intel Xeon).", "rev-vdW-DF2 single point of a clean slab, with the search for lower states, in the DFT code (120 atoms): 359 s on 16 vCPUs (AMD EPYC).", "rev-vdW-DF2 states of a free atom in the DFT code (1 atoms): 17 s on 8 vCPUs (AMD EPYC).", "rev-vdW-DF2 points that settle a minimum, and its search for lower states, in the DFT code (121 atoms): 603 s on 16 vCPUs (AMD EPYC).", "rev-vdW-DF2 points that settle a saddle, and its search for lower states, in the DFT code (121 atoms): 478 s on 16 vCPUs (AMD EPYC).", "RPBE single point of a clean slab, with the search for lower states, in the DFT code (120 atoms): 257 s on 16 vCPUs (AMD EPYC).", "RPBE states of a free atom in the DFT code (1 atoms): 10 s on 8 vCPUs (AMD EPYC).", "RPBE points that settle a minimum, and its search for lower states, in the DFT code (121 atoms): 1,332 s on 16 vCPUs (Intel Xeon).", "RPBE points that settle a saddle, and its search for lower states, in the DFT code (121 atoms): 1,514 s on 16 vCPUs (Intel Xeon)."]}